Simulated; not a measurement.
{"formula": "BaCuSn2", "space_group": "Cmcm", "property": "phonon-limited electrical resistivity", "method": {"name": "Harmonic phonons and their coupling to the electrons by linear response in r²SCAN, without spin–orbit coupling, and then the Boltzmann equation, whose result our own script scales to the converged plasma energy", "program": "dft", "known_error": "In our tests it gave 0.35 to 1.6 times the measured resistivities of 37 compounds, and typically 0.85 times."}, "notes": ["The mesh of phonons stands for a supercell 12 Å wide. The electrons' smearing of 0.4 eV, with which the phonons were calculated, can hide a weak charge-density wave. For the sums over the Fermi surface, the phonons and their coupling were interpolated onto a much denser mesh.", "The resistivity that is given without an axis is the inverse of the conductivity's mean over directions, the mean free path is a mean too, and the plasma energy a root mean square.", "In our tests on 20 superconductors, λ in r²SCAN was typically 1.5 times the value inferred from experiment."], "caution": "Some of these results are doubtful; see the notes after them.", "structure": {"cell": {"a": 4.832, "b": 19.423, "c": 4.672}, "sites": [["Ba", "4c", 0, 0.109, 0.25], ["Cu", "4c", 0, 0.3204, 0.25], ["Sn", "4c", 0, 0.4568, 0.25], ["Sn", "4c", 0, 0.7491, 0.25]], "relaxed_in": "r²SCAN", "starting_structure": "a calculated one from the Materials Project"}, "values": {"resistivity_300K_microohm_cm": 32, "resistivity_by_axis_300K_microohm_cm": {"a": 28, "b": 76, "c": 22}, "resistivity_rise_300K_percent_per_K": 0.34, "resistivity_77K_microohm_cm": 6.8, "resistivity_of_8nm_wire_along_best_of_three_axes_300K_microohm_cm": 42, "current_weighted_mean_free_path_300K_nm": 6.9, "drude_lifetime_300K_fs": 8.7, "electronic_thermal_conductivity_by_wiedemann_franz_300K_W_per_m_K": 23, "plasma_energy_eV": 4.2, "plasma_energy_by_axis_eV": {"a": 4.7, "b": 2.6, "c": 4.9}, "root_mean_square_fermi_speed_1e6_m_per_s": 0.66, "states_of_both_spins_at_fermi_level_per_eV_per_atom": 0.42, "electron_phonon_coupling_lambda": 0.47, "transport_electron_phonon_coupling": 0.48, "phonon_energy_below_which_half_of_the_transport_coupling_lies_meV": 9.0, "phonon_energy_below_which_half_of_the_resistivity_at_77K_lies_meV": 8.5}, "ground_state": {"method": "r²SCAN", "program": "dft", "energy_above_hull_meV_per_atom": 25, "magnetic_order": "none"}, "notes_on_the_results": {"notes": ["In μΩ cm, the resistivity is 1207 times the transport coupling, λ_tr, over the square of the plasma energy in eV, times 0.99 for how fully 300 K excites the phonons, and times 0.98 for the rest: the current favours the states that scatter least, and the bands change within kT of the Fermi level. The rise with temperature and the value at 77 K are by Ziman's formula, which at 77 K lay 10 to 80% above the full Boltzmann equation in our tests.", "The wire is a square one along c, the best of three directions at right angles, whose walls scatter every electron diffusely. Wires in other directions may differ: in our two tests on cubic metals, they gave up to 7% more in NiAl, and about twice as much in ReO₃.", "The mean free path isn't scaled to the converged plasma energy, and its convergence with the mesh for the Fermi surface wasn't checked. With an eighth of the points on the mesh for the Fermi surface, the resistivity comes out within 1%, and the wire's differs by under 1%. The full mesh's density of states is within 3% of the converged one. The phonons' own mesh wasn't refined. The phonons were calculated directly at none of the wavevectors that would double the primitive cell, so an instability there could be missed."]}, "run_times": {"this_property": ["r²SCAN single point, 2 runs (8 atoms): 8 s (48 k-points) and 22 s (432 k-points) on 4 vCPUs (AMD EPYC).", "r²SCAN relaxation (8 atoms, 160 k-points, 5 steps): 13 s on 16 vCPUs (AMD EPYC).", "r²SCAN DFPT electron–phonon coupling with its ground state, Boltzmann resistivity and Eliashberg equations (8 atoms, 243 k-points, 9-point q-mesh, 4,608-point fine k- and q-mesh): 31 min on 60 vCPUs (Intel Xeon).", "Together these used 31 vCPU-hours."]}}